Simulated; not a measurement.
{"title": "CH(CH₃)₂* → H* + C₃H₆(g), at the two atoms of one dimer (Ge–CH(CH₃)₂ and Ge–H) on Ge(001)-2×1", "sort": "β-hydride elimination", "process": "epitaxy on Ge from the vapour, or its doping, pretreatment or contamination", "equation": "CH(CH₃)₂* → H* + C₃H₆(g)", "surface": "Ge(001)-2×1: rows of dimers, eight to a cell. It is clean but for the reacting site. The site is the two atoms of one dimer (Ge and Ge), of which the first bears CH(CH₃)₂ and the second H. In the equation, * marks a group on the surface.", "series": [{"series": "β-hydride elimination, as the reaction changes (crystal: Ge; face: (001)-2×1; cover of the other sites: none; site: the two atoms of one dimer; other atom's group: H)", "what_changes": "the reaction", "here": "CH(CH₃)₂* → H* + C₃H₆(g), at the two atoms of one dimer (Ge–CH(CH₃)₂ and Ge–H)"}, {"series": "β-hydride elimination, as the crystal changes (reaction: CH(CH₃)₂* → H* + C₃H₆(g); face: (001)-2×1; cover of the other sites: none; site: the two atoms of one dimer; other atom's group: H)", "what_changes": "the crystal", "here": "Ge, at the two atoms of one dimer (Ge–CH(CH₃)₂ and Ge–H)"}, {"series": "β-hydride elimination, as the cover of the other sites changes (reaction: CH(CH₃)₂* → H* + C₃H₆(g); crystal: Ge; face: (001)-2×1; other atom's group: H; at the two atoms of one dimer (Ge–CH(CH₃)₂ and Ge–H))", "what_changes": "the cover of the other sites", "here": "none"}], "method": {"slab": "The slab has 7 atomic layers, and was built at the bulk's r²SCAN+rVV10 lattice constants. Its lowest two layers are held, as is the underside's ending of H. The top's reconstruction and cover were chosen, and weren't tested against others. For this record DFT relaxed all but the 64 held atoms of the slab's 155 (Ge₁₁₂C₃H₄₀), in a periodic cell of 16.00 by 16.00 Å at 90° (2.56 nm²) that is 25 Å high.", "dft": "Plane-wave PAW DFT in our DFT code, with a cutoff of 510 eV (around which the plane waves fade out), the single k-point (0.25, 0.25), Gaussian smearing of 0.02 eV and a dipole correction. Each gas is one molecule in a box, at the same cutoff. Structures were converged on r²SCAN+rVV10's own forces, to 0.03 eV/Å unless a doubt says otherwise, by our optimiser, in which a learned potential only chooses the next point. Each energy is then a single point with a search for lower electronic states, magnetic ones included. The values in HSE06-D3(BJ), rev-vdW-DF2 and RPBE are such single points on r²SCAN+rVV10's structures, and not those methods' own minima or saddles. RPBE has no dispersion term, so can put a state that dispersion binds, as it does a large adsorbed molecule, far too high.", "search": "Paths were searched with the potential PET-MAD (PET-MAD-S 1.6, learned from r²SCAN without spin), with D3(BJ) added. From 8 choices of reacting atoms it relaxed 107 poses with the bonds half made, tried to climb from 16 of them to saddles, and drove the bonds from 10 other starts, and found 8 paths, repeats included. The choices were of these sorts: the group's β H atom goes to the Ge atom that bore the alkyl; the group's β H atom goes to a surface Ge atom that is two bonds from its site; the group's β H atom goes to a surface Ge atom that is three or more bonds from its site. 3 of the lowest paths were then tried in DFT. The record gives one that runs downhill from the gas if there is one, and otherwise the lowest, preferring those without side reactions. Each saddle has a negative curvature in DFT, and was followed down on both sides. A lower path, or another reaction altogether, may exist.", "zero_point_terms": "They are harmonic, from the vibrations of 18 atoms at and around the reacting bonds, with all the others held. Each is for r²SCAN+rVV10's own states, and needn't suit a method whose value is between others.", "warnings": "The optimiser's points go through the program's interface for dynamics, which can warn of a trajectory's energy whenever the search jumps to an unrelated structure. A real change of electronic state at a given structure shows against its single point, and is then listed as a doubt."}, "known_errors": ["Too few measurements were found to check this sort of step. Against 2 barriers to ethylene's leaving from ethyl groups on Si(001), with and without Ge, with zero-point terms added and the lowest of our mechanisms for each, r²SCAN+rVV10 was off by 0.06 eV on average (3% of their mean size), and too high in 1. On the same structures the error was 0.17 eV (9%) in HSE06-D3(BJ), 0.16 eV (8%) in rev-vdW-DF2, 0.59 eV (31%) in RPBE. Both references rest on desorption peaks with an assumed prefactor, and are uncertain by about 15%.", "In 94 random steps of this kind, a second search with two to four times the tries found a path more than 0.1 eV lower, or one with no barrier, in 6, where barriers averaged 1.0 eV. Six slower ones hadn't ended, and neither search can find a mechanism that wasn't among its routes.", "On our structures, mostly of non-metals, VASP's single points repeated 133 of r²SCAN+rVV10's barriers to 0.008 eV on average (1% of their mean size), and 159 reaction energies to 0.012 eV (1%). A finer k-mesh moved such values by under 0.01 eV on average (under 1%), and by 0.17 eV at most.", "Energies are electronic ones, extrapolated to no smearing, with no zero-point, thermal or entropy terms and no spin–orbit coupling. They hold for this slab and coverage, and the slab's size wasn't varied for this case."], "reacting_bonds": {"site_and_mechanism": "the group's β H atom goes to a surface Ge atom that is two bonds from its site", "bonds_to_form": ["H149–Ge15"], "bonds_to_break": ["C147–H149"], "bonds_free_to_break_or_stay": ["Ge11–C147", "Ge11–C146"]}, "outcome": "One saddle was found on the path. The path's largest rise is from the surface before the step to the products apart.", "values": [{"quantity": "barrier", "definition": "The energy of the saddle less that of the surface before the step.", "eV": {"r²SCAN+rVV10": 1.77, "HSE06-D3(BJ)": 1.95, "rev-vdW-DF2": 1.65, "RPBE": 1.76}, "agreement": "The slab's 3 methods with dispersion span 0.30 eV, or 17% of r²SCAN+rVV10's value.", "zero_point_term_to_add_eV": {"r²SCAN+rVV10": -0.19}}, {"quantity": "reverse barrier", "definition": "The energy of the saddle less that of the path's end.", "eV": {"r²SCAN+rVV10": 0.73, "HSE06-D3(BJ)": 0.8, "rev-vdW-DF2": 0.63, "RPBE": 0.64}, "agreement": "The slab's 3 methods with dispersion span 0.17 eV, or 23% of r²SCAN+rVV10's value.", "zero_point_term_to_add_eV": {"r²SCAN+rVV10": -0.06}}, {"quantity": "largest rise", "definition": "Each method's own largest rise from one state to a later one, between the reactants and the products, among the states that it calculated. In r²SCAN+rVV10 it's from the surface before the step to the products apart.", "eV": {"r²SCAN+rVV10": 1.91, "HSE06-D3(BJ)": 2.04, "rev-vdW-DF2": 1.7, "RPBE": 1.76}, "agreement": "The slab's 3 methods with dispersion span 0.34 eV, or 18% of r²SCAN+rVV10's value.", "zero_point_term_to_add_eV": {"r²SCAN+rVV10": -0.18}}, {"quantity": "reaction energy", "definition": "The energy of the products apart less that of the surface before the step. It's negative where the step releases energy. The surface after was relaxed from this path's end, and may not be in its lowest form.", "eV": {"r²SCAN+rVV10": 1.91, "HSE06-D3(BJ)": 2.04, "rev-vdW-DF2": 1.7, "RPBE": 1.13}, "agreement": "The slab's 3 methods with dispersion agree on the sign, and span 0.34 eV, or 18% of r²SCAN+rVV10's value. RPBE, without dispersion, has the same sign as r²SCAN+rVV10.", "zero_point_term_to_add_eV": {"r²SCAN+rVV10": -0.18}}, {"quantity": "reaction energy to the lowest product found", "definition": "The same equation's energy, to the lowest product of a separate search over sites and conformers, which a learned potential proposed and DFT relaxed. No path to that product was calculated. This case's series take this value. Its route or site, before it relaxed: the group's β H atom goes to the Ge atom that bore the alkyl. In it Ge11 is bonded to H153, Ge23, Ge27 and Ge12; H153 is bonded to Ge11.", "eV": {"r²SCAN+rVV10": 1.56, "HSE06-D3(BJ)": 1.67, "rev-vdW-DF2": 1.43, "RPBE": 0.83}, "agreement": "The slab's 3 methods with dispersion agree on the sign, and span 0.24 eV, or 15% of r²SCAN+rVV10's value. RPBE, without dispersion, has the same sign as r²SCAN+rVV10."}, {"quantity": "reaction energy before anything leaves", "definition": "The energy of the path's end less that of the surface before the step.", "eV": {"r²SCAN+rVV10": 1.04, "HSE06-D3(BJ)": 1.15, "rev-vdW-DF2": 1.02, "RPBE": 1.11}, "agreement": "The slab's 3 methods with dispersion agree on the sign, and span 0.13 eV, or 12% of r²SCAN+rVV10's value. RPBE, without dispersion, has the same sign as r²SCAN+rVV10.", "zero_point_term_to_add_eV": {"r²SCAN+rVV10": -0.13}}, {"quantity": "desorption energy of what leaves", "definition": "The energy of the products apart less that of the path's end. It includes the surface's relaxation afterwards, and no barrier to it was searched for.", "eV": {"r²SCAN+rVV10": 0.87, "HSE06-D3(BJ)": 0.9, "rev-vdW-DF2": 0.68, "RPBE": 0.01}, "agreement": "The slab's 3 methods with dispersion agree on the sign, and span 0.22 eV, or 25% of r²SCAN+rVV10's value.", "zero_point_term_to_add_eV": {"r²SCAN+rVV10": -0.05}}], "rate_constants": {"about": "log₁₀ of rates in s⁻¹ over one saddle at one site, by harmonic transition-state theory. Each takes its method's energies, and r²SCAN+rVV10's quantum vibrations of the atoms that the zero-point terms cover, with those under 50 cm⁻¹ raised to that. The spread is that of the methods with dispersion. It isn't the whole error, since tunnelling, other paths, anharmonic motion and the other atoms' entropy are left out. None is given where a barrier is too low for the theory, or from a molecule that the method binds by under 3kT. They haven't been checked against measurements, and aren't rates of growth or etching.", "tables": [{"of": "From the surface before the step over the saddle. The products lie above this saddle, so the whole step can be far slower.", "rates": [{"celsius": 300, "log10_per_second": {"r²SCAN+rVV10": -0.9, "HSE06-D3(BJ)": -2.6, "rev-vdW-DF2": 0.1, "RPBE": -0.9}, "spread_in_decades": 2.7}, {"celsius": 400, "log10_per_second": {"r²SCAN+rVV10": 1.2, "HSE06-D3(BJ)": -0.2, "rev-vdW-DF2": 2.0, "RPBE": 1.3}, "spread_in_decades": 2.2}, {"celsius": 500, "log10_per_second": {"r²SCAN+rVV10": 2.8, "HSE06-D3(BJ)": 1.6, "rev-vdW-DF2": 3.5, "RPBE": 2.9}, "spread_in_decades": 1.9}]}, {"of": "Backwards from the path's end over the saddle. The molecule can desorb instead, so this doesn't rank gases by how readily they react.", "rates": [{"celsius": 300, "log10_per_second": {"r²SCAN+rVV10": 6.6, "HSE06-D3(BJ)": 6.0, "rev-vdW-DF2": 7.5, "RPBE": null}, "spread_in_decades": 1.5}, {"celsius": 400, "log10_per_second": {"r²SCAN+rVV10": 7.5, "HSE06-D3(BJ)": 7.0, "rev-vdW-DF2": 8.2, "RPBE": null}, "spread_in_decades": 1.2}, {"celsius": 500, "log10_per_second": {"r²SCAN+rVV10": 8.2, "HSE06-D3(BJ)": 7.7, "rev-vdW-DF2": 8.8, "RPBE": null}, "spread_in_decades": 1.1}]}]}, "states": {"about": "All of these are r²SCAN+rVV10's, unless a key names another method. An atom's number is its place in the cell, and a bonded neighbour is any atom within about 1.3 times the sum of the covalent radii, which at a saddle can be a mere contact. Energies count from the surface before the step, with any arriving gas far away. An imaginary wavenumber is from DFT's curvature along a direction that the optimiser's model gave, so its size is a lower limit. Stiff vibrations are the harmonic ones above 1300 cm⁻¹, of the atoms around the reacting bonds alone. Bader's charges are left out where their basins were doubtful, and on a slab with covalent bonds between like atoms, where their signs can mislead. Löwdin's are on another scale, and are too positive by the electrons that their orbitals miss, as their mean shows. A slab's gap and edges are those of the whole thin slab at its k-points, surface states and underside included, so they aren't the material's own. Those points omit Γ, so they can overstate even the slab's gap, and serve only to compare states. Where a molecule has no bound empty level, its LUMO is a state of its box. The dipole is the whole cell's, and is positive where its positive end is on top.", "in_order": [{"state": "the surface before the step", "is": "a minimum", "energy_eV": 0.0, "lengths_Å": {"H149–Ge15": 4.08, "C147–H149": 1.09, "Ge11–C147": 2.89, "Ge11–C146": 1.99}, "bonded_neighbours_Å": {"Ge11": "C146 1.99, Ge23 2.46, Ge27 2.46, Ge12 2.50", "Ge15": "Ge31 2.44, Ge27 2.44, Ge16 2.52", "C146": "H155 1.10, C147 1.52, C151 1.52, Ge11 1.99", "C147": "H149 1.09, H148 1.09, H150 1.10, C146 1.52", "H149": "C147 1.09"}, "loewdin_charges_e": {"Ge11": 0.27, "Ge15": 0.2, "C146": -0.25, "C147": -0.44, "H149": 0.2, "mean of all atoms": 0.03}, "gap_eV": {"r²SCAN+rVV10": 0.75, "HSE06-D3(BJ)": 1.1}, "band_edges_from_the_vacuum_eV": {"r²SCAN+rVV10": {"highest_filled": -4.99, "lowest_empty": -4.25}, "HSE06-D3(BJ)": {"highest_filled": -5.1, "lowest_empty": -4.0}}, "dipole_e_Å": 0.11}, {"state": "the path's start", "is": "a minimum", "energy_eV": 0.0, "lengths_Å": {"H149–Ge15": 3.26, "C147–H149": 1.1, "Ge11–C147": 2.9, "Ge11–C146": 1.99}}, {"state": "the saddle", "is": "a saddle", "energy_eV": 1.77, "lengths_Å": {"H149–Ge15": 1.62, "C147–H149": 1.9, "Ge11–C147": 3.13, "Ge11–C146": 2.32}, "angles_deg": {"C147–H149–Ge15": 147}, "imaginary_wavenumber_per_cm": 542, "bonded_neighbours_Å": {"Ge11": "C146 2.32, Ge27 2.42, Ge23 2.48, Ge12 2.51", "Ge15": "H149 1.62, Ge27 2.42, Ge31 2.49, Ge16 2.57", "C146": "H155 1.10, C147 1.38, C151 1.51, Ge11 2.32", "C147": "H148 1.08, H150 1.08, C146 1.38", "H149": "Ge15 1.62"}, "loewdin_charges_e": {"Ge11": 0.22, "Ge15": 0.08, "C146": -0.18, "C147": -0.21, "H149": -0.03, "mean of all atoms": 0.03}, "gap_eV": {"r²SCAN+rVV10": 0.72, "HSE06-D3(BJ)": 1.07}, "dipole_e_Å": 0.3}, {"state": "the path's end", "is": "a minimum", "energy_eV": 1.04, "lengths_Å": {"H149–Ge15": 1.55, "C147–H149": 3.48, "Ge11–C147": 2.34, "Ge11–C146": 2.56}, "bonded_neighbours_Å": {"Ge11": "C147 2.34, Ge27 2.47, Ge23 2.47, Ge12 2.51", "Ge15": "H149 1.55, Ge27 2.46, Ge31 2.47, Ge16 2.58", "C146": "H155 1.09, C147 1.37, C151 1.48", "C147": "H148 1.08, H150 1.08, C146 1.37, Ge11 2.34", "H149": "Ge15 1.55"}, "loewdin_charges_e": {"Ge11": 0.23, "Ge15": 0.06, "C146": -0.01, "C147": -0.3, "H149": -0.05, "mean of all atoms": 0.03}, "gap_eV": {"r²SCAN+rVV10": 0.7, "HSE06-D3(BJ)": 1.05}, "dipole_e_Å": 0.34}, {"state": "the surface after the step", "is": "a minimum", "lengths_Å": {"H149–Ge15": 1.55}, "stiff_vibrations_per_cm": [2023, 2038], "bonded_neighbours_Å": {"Ge11": "Ge27 2.41, Ge23 2.42, Ge12 2.51", "Ge15": "H149 1.55, Ge27 2.46, Ge31 2.47, Ge16 2.58", "H149": "Ge15 1.55"}, "loewdin_charges_e": {"Ge11": 0.22, "Ge15": 0.08, "H149": -0.03, "mean of all atoms": 0.03}, "gap_eV": {"r²SCAN+rVV10": 0.71, "HSE06-D3(BJ)": 1.05}, "band_edges_from_the_vacuum_eV": {"r²SCAN+rVV10": {"highest_filled": -5.11, "lowest_empty": -4.41}, "HSE06-D3(BJ)": {"highest_filled": -5.21, "lowest_empty": -4.16}}, "dipole_e_Å": -0.12}, {"state": "the leaving gas", "is": "a molecule of C₃H₆", "bonded_neighbours_Å": {"C146": "H155 1.09, C147 1.33, C151 1.49", "C147": "H148 1.08, H150 1.08, C146 1.33"}, "loewdin_charges_e": {"C146": -0.09, "C147": -0.33, "mean of all atoms": 0.04}, "homo_lumo_gap_eV": {"r²SCAN+rVV10": 6.02, "HSE06-D3(BJ)": 6.61}}]}, "structures": {"about": "Positions in Å of the reacting groups and the atoms that hold them, with the vacuum along +z. The slab is periodic in its plane, so two bonded atoms may be printed a cell apart. The minima and saddles are r²SCAN+rVV10's.", "the path's start": "Ge11 8.82 8.00 15.35; Ge12 11.32 8.00 15.30; Ge15 9.04 12.04 14.93; Ge16 11.42 11.98 15.74; Ge23 8.10 6.04 14.06; Ge27 8.11 9.97 14.05; Ge31 8.09 14.14 14.14; C146 7.99 8.04 17.16; C147 8.42 9.29 17.92; H148 9.50 9.37 18.00; H149 8.05 10.19 17.42; H150 8.00 9.29 18.93; C151 6.47 7.94 17.04; H152 6.01 7.94 18.03; H153 6.06 8.79 16.49; H154 6.16 7.02 16.53; H155 8.38 7.15 17.66", "the saddle": "Ge11 8.85 8.16 15.11; Ge12 11.35 8.04 15.26; Ge15 8.91 11.93 15.25; Ge16 11.43 11.96 15.77; Ge23 8.08 6.03 14.11; Ge27 8.13 10.11 13.86; Ge31 8.11 14.06 14.22; C146 7.87 8.52 17.18; C147 8.19 9.76 17.72; H148 9.19 9.99 18.05; H149 8.25 11.27 16.57; H150 7.39 10.42 18.05; C151 6.43 8.12 17.01; H152 5.92 8.07 17.98; H153 5.90 8.85 16.39; H154 6.33 7.15 16.53; H155 8.59 7.74 17.44", "the path's end": "Ge11 8.90 8.04 15.08; Ge12 11.40 7.99 15.24; Ge15 8.85 12.03 15.38; Ge16 11.40 11.98 15.81; Ge23 8.10 5.96 14.02; Ge27 8.10 10.13 14.03; Ge31 8.13 14.05 14.15; C146 7.80 7.26 17.26; C147 8.31 8.53 17.29; H148 9.31 8.72 17.65; H149 8.09 11.95 16.72; H150 7.66 9.39 17.17; C151 6.36 6.95 17.04; H152 5.90 6.76 18.02; H153 5.83 7.78 16.57; H154 6.22 6.05 16.45; H155 8.46 6.43 17.48"}, "run_times": ["relaxations with the learned potential PET-MAD and D3(BJ) (155 atoms): 95 s on 8 vCPUs (AMD EPYC).", "r²SCAN+rVV10 relaxation in our DFT code, with the learned potential PET-MAD choosing the steps, 9 runs (146 to 155 atoms): 154 to 1,037 s each on 16 vCPUs (AMD EPYC, Intel Xeon).", "r²SCAN+rVV10 single point in our DFT code, with a search for lower electronic states, 11 runs (146 to 155 atoms): 213 to 1,205 s each on 16 vCPUs (AMD EPYC, AMD EPYC 9755, Intel Xeon, Intel Xeon 6975P-C).", "search for the step's paths with the learned potential PET-MAD and D3(BJ) (155 atoms): 3,615 s on 16 vCPUs (AMD EPYC).", "r²SCAN+rVV10 search for saddles and their ends in our DFT code, with the learned potential PET-MAD choosing the steps (155 atoms): 2,731 s on 16 vCPUs (AMD EPYC).", "search for the lowest product with the learned potential PET-MAD and D3(BJ) (155 atoms): 242 s on 16 vCPUs (Intel Xeon).", "r²SCAN+rVV10 relaxation of a molecule in our DFT code, with the learned potential PET-MAD choosing the steps (9 atoms): 38 s on 8 vCPUs (Intel Xeon).", "r²SCAN+rVV10 single point of a molecule in our DFT code, with a search for lower electronic states (9 atoms): 88 s on 8 vCPUs (Intel Xeon).", "rev-vdW-DF2 single point in our DFT code, with a search for lower electronic states, 2 runs (146 to 155 atoms): 252 to 282 s each on 16 vCPUs (AMD EPYC, Intel Xeon).", "RPBE single point in our DFT code, with a search for lower electronic states, 2 runs (146 to 155 atoms): 131 to 156 s each on 16 vCPUs (AMD EPYC).", "HSE06-D3(BJ) single point in our DFT code, with a search for lower electronic states, 2 runs (146 to 155 atoms): 34 to 41 s each on one H100.", "rev-vdW-DF2 single point of a molecule in our DFT code, with a search for lower electronic states (9 atoms): 54 s on 8 vCPUs (Intel Xeon).", "RPBE single point of a molecule in our DFT code, with a search for lower electronic states (9 atoms): 35 s on 8 vCPUs (Intel Xeon).", "HSE06-D3(BJ) single point of a molecule in our DFT code, with a search for lower electronic states (9 atoms): 28 s on 8 vCPUs (AMD EPYC).", "rev-vdW-DF2 single points on 3 structures in our DFT code, with a search for lower electronic states (155 atoms): 1,083 s on 16 vCPUs (Intel Xeon).", "RPBE single points on 3 structures in our DFT code, with a search for lower electronic states (155 atoms): 528 s on 16 vCPUs (AMD EPYC).", "HSE06-D3(BJ) single points on 3 structures in our DFT code, with a search for lower electronic states (155 atoms): 131 s on one H100.", "r²SCAN+rVV10 force constants by finite differences in our DFT code, 4 runs (146 to 155 atoms): 1,756 to 5,498 s each on 16 vCPUs (AMD EPYC, Intel Xeon, Intel Xeon 6975P-C).", "r²SCAN+rVV10 force constants by finite differences in our DFT code (9 atoms): 606 s on 8 vCPUs (Intel Xeon)."]}